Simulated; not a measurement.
{"formula": "CaAu2P4", "space_group": "Fddd", "property": "Mössbauer parameters", "of": {"nucleus": "197Au"}, "method": {"name": "r²SCAN", "program": "dft", "known_error": "Those of linear gold(I) were 11 to 38% too small, and those of square-planar gold(III) up to 1.9 mm/s off, most of all where the measured one is near zero."}, "notes": ["Spin–orbit coupling is left out, which can move the gradients at and beside Au. In our tests it moved some heavy elements' by next to nothing, and Bi's in Bi₂Se₃ by over half.", "The line was fitted to shifts from −1.47 to +2.45 mm/s, so one outside that range may be further off.", "The remaining notes are on the crystal's structure and ground state.", "The ground state's two gaps alone don't show whether spin–orbit coupling has inverted the bands."], "caution": "The crystal's structure or ground state is in some doubt; see the notes after the results.", "values": {"sites": {"Au": {"isomer_shift_mm_per_s": null, "quadrupole_splitting_mm_per_s": -8.14, "Vzz_1e21_V_per_m2": -76.3, "asymmetry": 0.2, "Vzz_axis": "towards a neighbouring P"}}}, "structure": {"origin_choice": 2, "cell": {"a": 5.674, "b": 9.625, "c": 22.128}, "sites": [["Ca", "8a", 0.125, 0.125, 0.125], ["Au", "16g", 0.125, 0.125, 0.3035], ["P", "32h", 0.0437, 0.0196, 0.5482]], "relaxed_in": "r²SCAN", "starting_structure": "a guess, made by putting other elements into another crystal's structure, and relaxing or resizing it with learned potentials"}, "ground_state": {"method": "r²SCAN", "program": "dft", "energy_above_hull_meV_per_atom": 75, "magnetic_order": "none"}, "notes_on_the_results": {"notes": ["The parameters are for atoms at rest. Velocities are for the γ ray of 77.3 keV. The splitting has the sign of eQVzz, for the ground level's tabulated quadrupole moment Q of +547 mb (Stone, IAEA, INDC(NDS)-0833, 2021).", "At Au the isomer shift comes out as +5.81 mm/s.", "By Löwdin's projections in the DFT code, Au's d orbitals hold 9.64 electrons, and dxy + dx²−y² − (dxz + dyz)/2 − dz² is +0.22, with z along the axis of Vzz. These counts move charge from anions to cations, so they compare only between sites with like neighbours, and to about 0.03 electron. A positive imbalance makes Vzz more positive, but uneven p orbitals, which aren't counted, often outweigh it.", "The isomer shift is against a source in Pt, from the density at the nucleus by a straight line that is fitted to the measured shifts of 12 sites. It misses those by nearly a fifth of their range, so the shift isn't given as a value.", "The remaining notes are on the crystal's structure and ground state.", "The ground state's bands, in r²SCAN, touch or overlap only slightly, and that functional can close a real gap."]}, "run_times": {"this_property": ["r²SCAN single point with electric field gradients (14 atoms, 648 k-points): 1.9 min on 4 vCPUs (Intel Xeon).", "r²SCAN single point with electric field gradients on a coarser k-mesh as a check (14 atoms, 300 k-points): 19 s on 4 vCPUs (Intel Xeon).", "r²SCAN single point (14 atoms, 300 k-points): 15 s on 16 vCPUs (AMD EPYC).", "Together these used 13 vCPU-minutes."]}}